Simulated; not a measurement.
{"formula": "YNi2SbO6", "space_group": "R3", "property": "band gap and magnetic moments under pressure", "method": {"name": "r²SCAN+U (U = 2.4 eV on Ni), from cells of slightly less and more volume with the shape and atoms relaxed, at 0 K", "program": "dft", "known_error": "In our tests of r²SCAN on nine mostly stiff crystals without moments, the gap's dE/d ln V was on average 1.0 eV from the measured one and its dE/dP 7 meV per GPa, though a soft crystal's error per GPa can be many times that, and those tests say nothing of a magnet's slopes."}, "notes": ["The slopes leave out spin–orbit coupling, which can change them.", "The remaining notes are on the crystal's structure and ground state.", "In our tests on oxides of divalent Mn or Ni, the gap in r²SCAN with a U was mostly too narrow, by up to 1.8 eV.", "r²SCAN+U can choose the wrong magnetic order, or give one to a crystal that really has none."], "caution": "Some of these results are doubtful; see the notes after them.", "structure": {"cell": {"a": 5.279, "c": 14.329}, "sites": [["Y", "3a", 0, 0, 0], ["Ni", "3a", 0, 0, 0.2065], ["Ni", "3a", 0, 0, 0.7131], ["Sb", "3a", 0, 0, 0.5122], ["O", "9b", 0.0075, 0.3516, 0.7807], ["O", "9b", 0.0625, 0.6958, 0.2723]], "relaxed_in": "r²SCAN+U (U = 2.4 eV on Ni)", "starting_structure": "a calculated one from the Alexandria database"}, "values": {"gap_slope_with_pressure_meV_per_GPa": null, "gap_slope_with_log_volume_eV": null, "least_direct_gap_slope_with_log_volume_eV": null, "log_moment_slope_with_log_volume": 0.1, "hydrostatic_bulk_modulus_GPa": 170}, "ground_state": {"method": "r²SCAN+U", "program": "dft", "energy_above_hull_meV_per_atom": 39, "band_gap_eV": 3.23, "band_gap_with_spin_orbit_eV": 3.23, "magnetic_order": "ferrimagnetic"}, "notes_on_the_results": {"notes": ["With 2% less and more volume (steps of 0.02 in ln V), and the shape and atoms relaxed, in the same magnetic order, the pressure changes by +3.52 and −3.26 GPa, which is a bulk modulus of 170 GPa. Each 1% of volume changes a by 0.29% and c by 0.42%.", "The r²SCAN+U gap changes by +43 meV when squeezed and by −53 meV when stretched. Those make no single slope. The squeezed side alone gives a dE/d ln V of −2.14 eV and the stretched side −2.63, and neither counts as a result.", "The least direct gap changes by +45 meV when squeezed and by −54 meV when stretched. Those make no single slope. The squeezed side alone gives a dE/d ln V of −2.26 eV and the stretched side −2.69, and neither counts as a result.", "The integral of the spin density's size, which is 0.38 μB per atom, changes by −0.21% when squeezed and by +0.20% when stretched, so d ln m/d ln V is 0.10.", "The remaining notes are on the crystal's structure and ground state.", "Its opposed Ni moments are equal, as in an antiferromagnet, and it counts as ferrimagnetic only because no symmetry relates their sites."]}, "run_times": {"this_property": ["r²SCAN+U relaxation in a fixed cell, 5 runs (10 atoms, 7×7×7 k-mesh, spin-polarised): from 13 s (2 steps) to 30 s (5 steps) on 16 vCPUs (AMD EPYC), summing to 1.9 min.", "r²SCAN+U single point with band energies, 3 runs (10 atoms, 7×7×7 k-mesh, bands at 53 k-points, spin-polarised): 12 to 13 s each on 16 vCPUs (AMD EPYC), summing to 37 s.", "Together these used 41 vCPU-minutes."]}}